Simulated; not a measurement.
{"formula": "TiPt8Zn2", "space_group": "C2/m", "property": "orbital make-up of the electronic states", "method": {"name": "r²SCAN, with Löwdin's projections of the states", "program": "our DFT code", "known_error": "In our tests on 61 crystals, our DFT code and VASP agreed within 0.05 eV on a centre and 1 point on a share nine times in ten, but another choice of orbitals often changes a share by 10 to 60% of itself, and typically moves a centre by 0.1 eV, or by 0.3 for an early metal's d and 0.7 for a metal's p."}, "notes": ["Our DFT code projects the states on free atoms' orbitals, made orthogonal by Löwdin's method, and our own script averages over energy, so counts and shares are approximate.", "A shell's centre is the mean energy of the middle 80% of its filled states, over all its element's atoms, and its marks are the means around their 10% and 90% points. Its count includes its share of the bonds, so a formally empty shell has one too.", "In our tests against measurement (in arXiv:1505.05245 and arXiv:2007.11150), r²SCAN put the d states of Zn and Cd 1.6 to 3.2 eV too high.", "Energies are from the Fermi level, and states are counted down to −12 eV, or −17 for Ti 3d and Zn 3d. A shell may have gaps between its marks, so its centre is a mean and needn't be a level. Weight in a distant band can pull a mark far out, and the centre too.", "Densities of states are of both spins, and are converged to about 5%, except beside narrow peaks and in dips. Those at the Fermi level are averaged over about 0.1 eV, so beside a steep edge they take in its tail.", "The rest of the states lies in shells that aren't named, such as most elements' outer s, or in no orbital, as between the atoms. Most metals' empty p shells aren't projected on, so their neighbours' counts and shares take in part of that weight.", "These states are calculated without spin–orbit coupling, which would split Pt 5d."], "structure": {"cell": {"a": 13.957, "b": 3.961, "c": 6.219, "beta": 107.22}, "sites": [["Ti", "2a", 0, 0, 0], ["Pt", "4i", 0.0963, 0, 0.4514], ["Pt", "4i", 0.1809, 0, 0.9245], ["Pt", "4i", 0.3635, 0, 0.8149], ["Pt", "4i", 0.4535, 0, 0.2751], ["Zn", "4i", 0.276, 0, 0.3605]], "relaxed_in": "r²SCAN", "starting_structure": "a calculated one from the Alexandria database"}, "values": {"filled_shells": {"Ti 3d": {"electrons_per_atom": 2.7, "centre_eV": -2.92, "lower_mark_eV": -5.8, "upper_mark_eV": -0.5}, "Pt 5d": {"electrons_per_atom": 9.0, "centre_eV": -3.47, "lower_mark_eV": -6.0, "upper_mark_eV": -1.0}, "Zn 3d": {"electrons_per_atom": 10.0, "centre_eV": -7.34, "lower_mark_eV": -7.7, "upper_mark_eV": -6.1}}, "states_at_the_fermi_level_per_eV_per_atom": 0.89, "mean_states_per_eV_per_atom_in_ranges_from_the_fermi_level": {"−1.5 to 0 eV": 0.85, "−0.3 to 0 eV": 0.81, "0 to 0.3 eV": 0.65, "0 to 1.5 eV": 0.5}, "shares_at_the_fermi_level_percent": {"Pt 5d": 74, "Ti 3d": 11, "the rest": 15}, "states_at_the_fermi_level_per_eV_per_atom_of_its_element": {"Ti 3d": 1.05, "Pt 5d": 0.9, "Zn 3d": 0.016}}, "ground_state": {"method": "r²SCAN", "program": "our DFT code", "energy_above_hull_meV_per_atom": 97, "magnetic_order": "none"}, "notes_on_the_results": {"notes": ["Within 1.5 eV of the Fermi level the density of states, per eV and atom and averaged over about 0.1 eV, is highest (1.16) at the lower end of that range. Within 1.5 eV of the Fermi level it is lowest (0.36) at +1.20 eV."]}, "run_times": {"this_property": ["Our DFT code, r²SCAN single point with density of states (11 atoms, 486 k-points, 3,179-point k-mesh for the density of states): 1.9 min on 16 vCPUs (Intel Xeon)."]}}